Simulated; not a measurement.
{"formula": "La2ZrS5", "space_group": "Pnma", "property": "relaxed structure and ground state", "method": {"name": "RPBE", "program": "dft", "in_general": "The crystal is relaxed with density functional theory in a plane-wave PAW code, using RPBE, a GGA functional, with spin. DFT starts from a learned potential's guess (PET-MAD or PET-OMat) where that lies near the starting structure, and from the starting structure too where the guess goes far. A few collinear magnetic orders are tried wherever a moment survives, and the relaxation keeps the starting symmetry unless such an order lowers it. All this is at 0 K, for perfectly ordered crystals, without zero-point energy, spin–orbit coupling, a Hubbard U or long-range dispersion forces."}, "values": {"volume_Å3_per_atom": 22.92, "density_g_per_cm3": 4.79, "formation_energy_eV_per_atom": -1.907, "band_gap_eV": 1.2, "least_direct_gap_eV": 1.2, "magnetic_order": "none"}, "structure": {"cell": {"a": 11.806, "b": 8.235, "c": 7.545}, "sites": [["La", "8d", 0.1749, 0.0001, 0.0422], ["Zr", "4c", 0.0088, 0.25, 0.5743], ["S", "4c", 0.0051, 0.25, 0.9408], ["S", "4c", 0.1863, 0.25, 0.3516], ["S", "4c", 0.2953, 0.25, 0.8292], ["S", "8d", 0.081, 0.533, 0.6676]], "relaxed_in": "RPBE", "starting_structure": "a measured one from the Crystallography Open Database", "before_relaxation": {"space_group": "Pnma", "cell": {"a": 11.478, "b": 8.201, "c": 7.38}, "sites": [["La", "8d", 0.1712, 0.0018, 0.0584], ["Zr", "4c", 0.01, 0.25, 0.5709], ["S", "4c", 0.0044, 0.25, 0.9423], ["S", "4c", 0.1931, 0.25, 0.3594], ["S", "4c", 0.2915, 0.25, 0.84], ["S", "8d", 0.0736, 0.5347, 0.6777]]}}, "measured": ["Measured at 100 K: a = 11.478 Å, b = 8.201 Å and c = 7.380 Å (Raw and Ibers, Acta Crystallographica E, 2011; COD 2232987). The relaxed volume is 5.6% larger. In the measured cell, the relaxed fractional coordinates put every atom within 0.13 Å of its measured place."], "notes_on_the_results": {"notes": ["Relaxed La₂ZrS₅: space group Pnma, 32 atoms in the primitive cell, 22.92 Å³ per atom, 4.79 g/cm³", "Neighbours: La has 9 S (8 at 2.96 to 3.11 and 1 at 3.74 Å). Zr has 7 S at 2.58 to 2.77 Å. S1 has 1 Zr at 2.77 Å and 4 La (2 at 2.96 and 2 at 2.97 Å). S2 has 1 Zr at 2.69 Å and 4 La (2 at 3.00 and 2 at 3.11 Å). S3 has 1 Zr at 2.62 Å and 4 La (2 at 2.97 and 2 at 3.01 Å). S4 has 2 Zr at 2.58 and 2.77 Å (106° apart) and 3 La (2 at 3.05 and 1 at 3.74 Å).", "Formation energy: −1.907 eV per atom, from double hcp La (space group P6_3/mmc), hcp Zr (space group P6_3/mmc) and orthorhombic S₈ (space group Fddd).", "Magnetism: no moments survive from a start with parallel spins.", "Band gap (RPBE): 1.20 eV, direct, at Γ."]}, "run_times": {"this_calculation": ["The learned potential PET-MAD, first guess at the structure, which DFT may not use (32 atoms): 15 s on 4 vCPUs (AMD EPYC).", "RPBE single point (32 atoms, 18 k-points, spin-polarised): 57 s on 4 vCPUs (AMD EPYC).", "RPBE single point (32 atoms, 72 k-points): 17 s on 16 vCPUs (Intel Xeon).", "RPBE relaxation (32 atoms, 18 k-points, 6 steps): 13 s on 16 vCPUs (AMD EPYC).", "RPBE single point with band energies (32 atoms, 18 k-points, bands at 60 k-points): 20 s on 16 vCPUs (AMD EPYC).", "RPBE single point with band energies (32 atoms, 18 k-points, bands at 5 k-points): 25 s on 4 vCPUs (Intel Xeon).", "Together these used 20 vCPU-minutes."]}}